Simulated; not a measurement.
{"formula": "MgCrSi2O6", "space_group": "P2_1/c", "property": "orbital make-up of the electronic states", "method": {"name": "r²SCAN+U (U = 1 eV on Cr), with Löwdin's projections of the states", "program": "our DFT code", "known_error": "In our tests on eleven compounds of Cr to Ni, VASP's U, which acts on other orbitals than our DFT code's, gave the d states 1 to 9 points more of the valence edge, in one made the lowest empty state another band's, and moved the d states' centre up by up to 0.4 eV and the anion's p down by up to 0.6 in the five where those were compared, while another choice of orbitals often changes a share by 10 to 60% of itself."}, "notes": ["Our DFT code projects the states on free atoms' orbitals, made orthogonal by Löwdin's method, and our own script averages over energy, so counts and shares are approximate.", "A shell's centre is the mean energy of the middle 80% of its filled states, over all its element's atoms, and its marks are the means around their 10% and 90% points. Its count includes its share of the bonds, so a formally empty shell has one too.", "Energies are from the valence-band top, and states are counted down to −12 eV. A shell may have gaps between its marks, so its centre is a mean and needn't be a level. Weight in a distant band can pull a mark far out, and the centre too.", "The U lowers the filled states of the shell that it acts on and raises the empty ones, so these figures depend on its size.", "The shares of the highest filled and the lowest empty state are means over any states that are degenerate with them. Those within 0.3 eV can differ, since a flatter band nearby can outweigh that state.", "The rest of the states lies in shells that aren't named, such as most elements' outer s, or in no orbital, as between the atoms. At the lowest empty state it is so large that the named shells are a poor description. Most metals' empty p shells aren't projected on, so their neighbours' counts and shares take in part of that weight.", "The remaining notes are on the crystal's structure and ground state.", "In our tests on oxides, the gap in r²SCAN with a U missed measured ones by 0.5 eV on average, and was about as often too wide as too narrow.", "r²SCAN+U can choose the wrong magnetic order, or give one to a crystal that really has none."], "caution": "Some of these results are doubtful; see the notes after them.", "values": {"filled_shells": {"Cr 3d": {"electrons_per_atom": 4.4, "centre_eV": -2.04, "lower_mark_eV": -6.4, "upper_mark_eV": -0.1}, "Si 3p": {"electrons_per_atom": 0.9, "centre_eV": -7.79, "lower_mark_eV": -10.1, "upper_mark_eV": -5.2}, "O 2p": {"electrons_per_atom": 5.2, "centre_eV": -6.06, "lower_mark_eV": -9.2, "upper_mark_eV": -4.0}}, "shares_within_0.3_eV_of_the_valence_band_top_percent": {"Cr 3d": 76, "O 2p": 16, "Si 3p": 1, "the rest": 7}, "shares_within_0.3_eV_of_the_conduction_band_bottom_percent": {"Cr 3d": 74, "O 2p": 13, "Si 3p": 2, "the rest": 11}, "shares_of_the_highest_filled_state_percent": {"Cr 3d": 75, "O 2p": 17, "Si 3p": 1, "the rest": 7}, "shares_of_the_lowest_empty_state_percent": {"Cr 3d": 26, "O 2p": 5, "Si 3p": 2, "the rest": 67}}, "structure": {"cell": {"a": 9.381, "b": 9.25, "c": 5.179, "beta": 101.85}, "sites": [["Mg", "4e", 0.2524, -0.0102, 0.0403], ["Cr", "4e", 0.2537, 0.1499, 0.534], ["Si", "4e", 0.0367, 0.6634, 0.7305], ["Si", "4e", 0.44, 0.6605, 0.1624], ["O", "4e", 0.0985, 0.726, 0.476], ["O", "4e", 0.1095, 0.5084, 0.7734], ["O", "4e", 0.1416, 0.1672, 0.8314], ["O", "4e", 0.3478, 0.5274, 0.238], ["O", "4e", 0.3863, 0.1328, 0.266], ["O", "4e", 0.3973, 0.7002, 0.8402]], "relaxed_in": "r²SCAN+U (U = 1 eV on Cr)", "starting_structure": "a calculated one from the Materials Project"}, "ground_state": {"method": "r²SCAN+U", "program": "our DFT code", "energy_above_hull_meV_per_atom": 74, "magnetic_order": "antiferromagnetic"}, "notes_on_the_results": {"notes": ["What a shell has below the lowest energy that is counted, as in the 2s bands of N, O and F, is left out, so its count can be short. That limit may run through a band here, so the marks and centres of Si 3p may depend on it.", "The remaining notes are on the crystal's structure and ground state.", "The crystal's relaxation moved far from the starting structure.", "Another structure of this formula, one from the Materials Project in space group Pbca, lies 36 meV per atom below the crystal.", "The lowest calculated mixture of competing phases rests on the fitted energy of Cr, with which that metal's compounds are usually off by 0.1 eV for each of its atoms, and seldom by over 0.3. Alloys and other metal-rich compounds of Cr are left out in r²SCAN+U, and one of them might lower the mixture.", "The electrons with a U may settle in several states, and this is the lowest that a search found in this cell."]}, "run_times": {"this_property": ["Our DFT code, r²SCAN+U single point with density of states (40 atoms, 45 k-points, 396-point k-mesh for the density of states, spin-polarised): 5.5 min on 16 vCPUs (AMD EPYC)."]}}